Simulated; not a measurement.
{"series": "Monolayers of α-In₂Se₃'s type, with X and In", "what_changes": "the element X", "about": "These values are gathered from the members' own records, and the series may have further members that aren't given here. A pair of members is compared in the methods that have both. The methods disagree on it if two put it in opposite orders, each by more than any stated margin, and it's otherwise too close to tell if one is within that margin. Signs are counted likewise. A percentage is null where the mean size is within the margin. Agreement between methods doesn't show that they're right.", "quantities": [{"quantity": "the size of the polarisation, in pC/m", "methods_and_checks": ["Plane-wave PAW DFT in VASP, for free-standing layers with static nuclei, each in its method's own structure. Any values in HSE06 or the RPA are instead single points on the r²SCAN+rVV10 structures. Each layer's type of structure is assumed, and it may never have been made in that form. The cell is hexagonal, with 5 atoms. In the polar form the planes are stacked as AbBcA from the bottom, so that the lower metal is fourfold and the upper one sixfold, and reversal swaps those. The polar shift is the middle anion's height over the metals' mean. A metal counts as sixfold if its second distance to that anion is under 1.38 times its first, unless both metals' are over 1.3 times and they have slid over 0.3 of the lattice constant from the stacking AbCaB. The barrier is the top of the path over the polar form, with that form's lattice held. Polarisations, energies and gaps weren't checked against measurements. r²SCAN+rVV10's polar displacements are 21% off those measured in bulk crystals."], "members": [{"member": "In₂O₃", "note": "In r²SCAN+rVV10 it's unstable, and is left out. In r²SCAN+rVV10, r²SCAN, PBEsol and LDA another form lies lower. In r²SCAN, PBEsol and LDA its path has a deeper well, and so a climb that is greater than the barrier. In r²SCAN+rVV10, r²SCAN, PBEsol and LDA its energies are single points with 24×24 k-points, which is finer than in most cases.", "r²SCAN": 21.92, "PBEsol": 19.74, "LDA": 20.59}, {"member": "In₂Se₃", "note": "In r²SCAN+rVV10, PBEsol and LDA another form lies lower. In LDA its path has a deeper well, and so a climb that is greater than the barrier. In PBEsol and LDA its energies are single points with 18×18 k-points, which is finer than in most cases.", "r²SCAN+rVV10": 12.06, "r²SCAN": 11.89, "PBEsol": 10.91, "LDA": 11.19, "HSE06": 12.36}, {"member": "In₂S₃", "note": "In r²SCAN+rVV10, r²SCAN, PBEsol and LDA another form lies lower. In r²SCAN+rVV10, PBEsol and LDA its path has a deeper well, and so a climb that is greater than the barrier.", "r²SCAN+rVV10": 14.51, "r²SCAN": 14.35, "PBEsol": 13.28, "LDA": 13.56, "HSE06": 14.98}, {"member": "In₂Te₃", "note": "In LDA another form lies lower. HSE06's barrier is on r²SCAN's path and lattice, with both metals fourfold, since it's lower there. In PBEsol and LDA its energies are single points with 18×18 k-points, which is finer than in most cases. Its own record lists a doubt.", "r²SCAN+rVV10": 8.9, "r²SCAN": 8.75, "PBEsol": 8.0, "LDA": 8.19, "HSE06": 9.11}], "agreement": {"margin": 0.1, "all methods": {"on_each_member's_sign": {"agree": 4, "disagree": 0}, "on_each_pair's_order": {"agree": 6, "disagree": 0}}, "PBEsol against r²SCAN": {"on_each_member's_sign": {"agree": 4, "disagree": 0}, "on_each_pair's_order": {"agree": 6, "disagree": 0}, "mean_difference": -1.25, "mean_absolute_difference_as_percent_of_the_mean_size": 8.8, "mean_absolute_difference_in_changes_between_members_as_percent_of_their_mean_size": 10.4}, "LDA against r²SCAN": {"on_each_member's_sign": {"agree": 4, "disagree": 0}, "on_each_pair's_order": {"agree": 6, "disagree": 0}, "mean_difference": -0.845, "mean_absolute_difference_as_percent_of_the_mean_size": 5.9, "mean_absolute_difference_in_changes_between_members_as_percent_of_their_mean_size": 5.7}, "r²SCAN+rVV10 against r²SCAN": {"on_each_member's_sign": {"agree": 3, "disagree": 0}, "on_each_pair's_order": {"agree": 3, "disagree": 0}, "mean_difference": 0.16, "mean_absolute_difference_as_percent_of_the_mean_size": 1.4, "mean_absolute_difference_in_changes_between_members_as_percent_of_their_mean_size": 0.4}, "HSE06 against r²SCAN": {"on_each_member's_sign": {"agree": 3, "disagree": 0}, "on_each_pair's_order": {"agree": 3, "disagree": 0}, "mean_difference": 0.487, "mean_absolute_difference_as_percent_of_the_mean_size": 4.2, "mean_absolute_difference_in_changes_between_members_as_percent_of_their_mean_size": 4.8}}}, {"quantity": "the barrier to uniform reversal with the lattice held, in meV per cell", "methods_and_checks": ["Plane-wave PAW DFT in VASP, for free-standing layers with static nuclei, each in its method's own structure. Any values in HSE06 or the RPA are instead single points on the r²SCAN+rVV10 structures. Each layer's type of structure is assumed, and it may never have been made in that form. The cell is hexagonal, with 5 atoms. In the polar form the planes are stacked as AbBcA from the bottom, so that the lower metal is fourfold and the upper one sixfold, and reversal swaps those. The polar shift is the middle anion's height over the metals' mean. A metal counts as sixfold if its second distance to that anion is under 1.38 times its first, unless both metals' are over 1.3 times and they have slid over 0.3 of the lattice constant from the stacking AbCaB. The barrier is the top of the path over the polar form, with that form's lattice held. Polarisations, energies and gaps weren't checked against measurements. r²SCAN+rVV10's polar displacements are 21% off those measured in bulk crystals."], "members": [{"member": "In₂O₃", "note": "In r²SCAN+rVV10 it's unstable, and is left out. In r²SCAN+rVV10, r²SCAN, PBEsol and LDA another form lies lower. In r²SCAN, PBEsol and LDA its path has a deeper well, and so a climb that is greater than the barrier. In r²SCAN+rVV10, r²SCAN, PBEsol and LDA its energies are single points with 24×24 k-points, which is finer than in most cases.", "r²SCAN": 0.44, "PBEsol": 0.79, "LDA": 0.41}, {"member": "In₂Se₃", "note": "In r²SCAN+rVV10, PBEsol and LDA another form lies lower. In LDA its path has a deeper well, and so a climb that is greater than the barrier. In PBEsol and LDA its energies are single points with 18×18 k-points, which is finer than in most cases.", "r²SCAN+rVV10": 36.13, "r²SCAN": 56.67, "PBEsol": 40.76, "LDA": 37.96, "HSE06": 75.16, "RPA@PBEsol": 35.7}, {"member": "In₂S₃", "note": "In r²SCAN+rVV10, r²SCAN, PBEsol and LDA another form lies lower. In r²SCAN+rVV10, PBEsol and LDA its path has a deeper well, and so a climb that is greater than the barrier.", "r²SCAN+rVV10": 24.6, "r²SCAN": 40.5, "PBEsol": 29.7, "LDA": 27.21, "HSE06": 52.44}, {"member": "In₂Te₃", "note": "In LDA another form lies lower. HSE06's barrier is on r²SCAN's path and lattice, with both metals fourfold, since it's lower there. In PBEsol and LDA its energies are single points with 18×18 k-points, which is finer than in most cases. Its own record lists a doubt.", "r²SCAN+rVV10": 51.25, "r²SCAN": 83.26, "PBEsol": 46.96, "LDA": 42.59, "HSE06": 62.54}], "agreement": {"margin": 0.5, "all methods": {"on_each_member's_sign": {"agree": 3, "disagree": 0, "too_close_to_tell": 1}, "on_each_pair's_order": {"agree": 5, "disagree": 1}}, "PBEsol against r²SCAN": {"on_each_member's_sign": {"agree": 3, "disagree": 0, "too_close_to_tell": 1}, "on_each_pair's_order": {"agree": 6, "disagree": 0}, "mean_difference": -15.7, "mean_absolute_difference_as_percent_of_the_mean_size": 35.0, "mean_absolute_difference_in_changes_between_members_as_percent_of_their_mean_size": 43.5}, "LDA against r²SCAN": {"on_each_member's_sign": {"agree": 3, "disagree": 0, "too_close_to_tell": 1}, "on_each_pair's_order": {"agree": 6, "disagree": 0}, "mean_difference": -18.2, "mean_absolute_difference_as_percent_of_the_mean_size": 40.2, "mean_absolute_difference_in_changes_between_members_as_percent_of_their_mean_size": 48.1}, "r²SCAN+rVV10 against r²SCAN": {"on_each_member's_sign": {"agree": 3, "disagree": 0}, "on_each_pair's_order": {"agree": 3, "disagree": 0}, "mean_difference": -22.8, "mean_absolute_difference_as_percent_of_the_mean_size": 37.9, "mean_absolute_difference_in_changes_between_members_as_percent_of_their_mean_size": 37.7}, "HSE06 against r²SCAN": {"on_each_member's_sign": {"agree": 3, "disagree": 0}, "on_each_pair's_order": {"agree": 2, "disagree": 1}, "mean_difference": 3.24, "mean_absolute_difference_as_percent_of_the_mean_size": 28.3, "mean_absolute_difference_in_changes_between_members_as_percent_of_their_mean_size": 91.7}}}, {"quantity": "the energy with sixfold metals and the middle anion centred (AbCaB) over the polar form's, on that form's lattice, in meV per cell", "methods_and_checks": ["Plane-wave PAW DFT in VASP, for free-standing layers with static nuclei, each in its method's own structure. Any values in HSE06 or the RPA are instead single points on the r²SCAN+rVV10 structures. Each layer's type of structure is assumed, and it may never have been made in that form. The cell is hexagonal, with 5 atoms. In the polar form the planes are stacked as AbBcA from the bottom, so that the lower metal is fourfold and the upper one sixfold, and reversal swaps those. The polar shift is the middle anion's height over the metals' mean. A metal counts as sixfold if its second distance to that anion is under 1.38 times its first, unless both metals' are over 1.3 times and they have slid over 0.3 of the lattice constant from the stacking AbCaB. The barrier is the top of the path over the polar form, with that form's lattice held. Polarisations, energies and gaps weren't checked against measurements. r²SCAN+rVV10's polar displacements are 21% off those measured in bulk crystals."], "members": [{"member": "In₂O₃", "note": "In r²SCAN+rVV10 it's unstable, and is left out. In r²SCAN+rVV10, r²SCAN, PBEsol and LDA another form lies lower. In r²SCAN, PBEsol and LDA its path has a deeper well, and so a climb that is greater than the barrier. In r²SCAN+rVV10, r²SCAN, PBEsol and LDA its energies are single points with 24×24 k-points, which is finer than in most cases.", "r²SCAN": -316.33, "PBEsol": -290.25, "LDA": -331.51}, {"member": "In₂Se₃", "note": "In r²SCAN+rVV10, PBEsol and LDA another form lies lower. In LDA its path has a deeper well, and so a climb that is greater than the barrier. In PBEsol and LDA its energies are single points with 18×18 k-points, which is finer than in most cases.", "r²SCAN+rVV10": 88.73, "r²SCAN": 152.19, "PBEsol": 70.8, "LDA": 43.89, "HSE06": 198.87}, {"member": "In₂S₃", "note": "In r²SCAN+rVV10, r²SCAN, PBEsol and LDA another form lies lower. In r²SCAN+rVV10, PBEsol and LDA its path has a deeper well, and so a climb that is greater than the barrier.", "r²SCAN+rVV10": 16.7, "r²SCAN": 77.23, "PBEsol": 15.71, "LDA": -12.18, "HSE06": 130.22}, {"member": "In₂Te₃", "note": "In LDA another form lies lower. HSE06's barrier is on r²SCAN's path and lattice, with both metals fourfold, since it's lower there. In PBEsol and LDA its energies are single points with 18×18 k-points, which is finer than in most cases. Its own record lists a doubt.", "r²SCAN+rVV10": 196.04, "r²SCAN": 268.95, "PBEsol": 130.93, "LDA": 99.29, "HSE06": 316.47}], "agreement": {"margin": 0.5, "all methods": {"on_each_member's_sign": {"agree": 3, "disagree": 1}, "on_each_pair's_order": {"agree": 6, "disagree": 0}}, "PBEsol against r²SCAN": {"on_each_member's_sign": {"agree": 4, "disagree": 0}, "on_each_pair's_order": {"agree": 6, "disagree": 0}, "mean_difference": -63.7, "mean_absolute_difference_as_percent_of_the_mean_size": 37.7, "mean_absolute_difference_in_changes_between_members_as_percent_of_their_mean_size": 28.0}, "LDA against r²SCAN": {"on_each_member's_sign": {"agree": 3, "disagree": 1}, "on_each_pair's_order": {"agree": 6, "disagree": 0}, "mean_difference": -95.6, "mean_absolute_difference_as_percent_of_the_mean_size": 47.0, "mean_absolute_difference_in_changes_between_members_as_percent_of_their_mean_size": 26.3}, "r²SCAN+rVV10 against r²SCAN": {"on_each_member's_sign": {"agree": 3, "disagree": 0}, "on_each_pair's_order": {"agree": 3, "disagree": 0}, "mean_difference": -65.6, "mean_absolute_difference_as_percent_of_the_mean_size": 39.5, "mean_absolute_difference_in_changes_between_members_as_percent_of_their_mean_size": 6.5}, "HSE06 against r²SCAN": {"on_each_member's_sign": {"agree": 3, "disagree": 0}, "on_each_pair's_order": {"agree": 3, "disagree": 0}, "mean_difference": 49.1, "mean_absolute_difference_as_percent_of_the_mean_size": 29.5, "mean_absolute_difference_in_changes_between_members_as_percent_of_their_mean_size": 3.3}}}, {"quantity": "the polar shift, in Å", "methods_and_checks": ["Plane-wave PAW DFT in VASP, for free-standing layers with static nuclei, each in its method's own structure. Any values in HSE06 or the RPA are instead single points on the r²SCAN+rVV10 structures. Each layer's type of structure is assumed, and it may never have been made in that form. The cell is hexagonal, with 5 atoms. In the polar form the planes are stacked as AbBcA from the bottom, so that the lower metal is fourfold and the upper one sixfold, and reversal swaps those. The polar shift is the middle anion's height over the metals' mean. A metal counts as sixfold if its second distance to that anion is under 1.38 times its first, unless both metals' are over 1.3 times and they have slid over 0.3 of the lattice constant from the stacking AbCaB. The barrier is the top of the path over the polar form, with that form's lattice held. Polarisations, energies and gaps weren't checked against measurements. r²SCAN+rVV10's polar displacements are 21% off those measured in bulk crystals."], "members": [{"member": "In₂O₃", "note": "In r²SCAN+rVV10 it's unstable, and is left out. In r²SCAN+rVV10, r²SCAN, PBEsol and LDA another form lies lower. In r²SCAN, PBEsol and LDA its path has a deeper well, and so a climb that is greater than the barrier. In r²SCAN+rVV10, r²SCAN, PBEsol and LDA its energies are single points with 24×24 k-points, which is finer than in most cases.", "r²SCAN": 0.332, "PBEsol": 0.343, "LDA": 0.344}, {"member": "In₂Se₃", "note": "In r²SCAN+rVV10, PBEsol and LDA another form lies lower. In LDA its path has a deeper well, and so a climb that is greater than the barrier. In PBEsol and LDA its energies are single points with 18×18 k-points, which is finer than in most cases.", "r²SCAN+rVV10": 0.412, "r²SCAN": 0.413, "PBEsol": 0.429, "LDA": 0.426}, {"member": "In₂S₃", "note": "In r²SCAN+rVV10, r²SCAN, PBEsol and LDA another form lies lower. In r²SCAN+rVV10, PBEsol and LDA its path has a deeper well, and so a climb that is greater than the barrier.", "r²SCAN+rVV10": 0.377, "r²SCAN": 0.378, "PBEsol": 0.391, "LDA": 0.39}, {"member": "In₂Te₃", "note": "In LDA another form lies lower. HSE06's barrier is on r²SCAN's path and lattice, with both metals fourfold, since it's lower there. In PBEsol and LDA its energies are single points with 18×18 k-points, which is finer than in most cases. Its own record lists a doubt.", "r²SCAN+rVV10": 0.46, "r²SCAN": 0.462, "PBEsol": 0.477, "LDA": 0.473}], "agreement": {"margin": 0.01, "all methods": {"on_each_member's_sign": {"agree": 4, "disagree": 0}, "on_each_pair's_order": {"agree": 6, "disagree": 0}}, "PBEsol against r²SCAN": {"on_each_member's_sign": {"agree": 4, "disagree": 0}, "on_each_pair's_order": {"agree": 6, "disagree": 0}, "mean_difference": 0.0137, "mean_absolute_difference_as_percent_of_the_mean_size": 3.5, "mean_absolute_difference_in_changes_between_members_as_percent_of_their_mean_size": 4.0}, "LDA against r²SCAN": {"on_each_member's_sign": {"agree": 4, "disagree": 0}, "on_each_pair's_order": {"agree": 6, "disagree": 0}, "mean_difference": 0.012, "mean_absolute_difference_as_percent_of_the_mean_size": 3.0, "mean_absolute_difference_in_changes_between_members_as_percent_of_their_mean_size": 1.4}, "r²SCAN+rVV10 against r²SCAN": {"on_each_member's_sign": {"agree": 3, "disagree": 0}, "on_each_pair's_order": {"agree": 3, "disagree": 0}, "mean_difference": -0.00133, "mean_absolute_difference_as_percent_of_the_mean_size": 0.3, "mean_absolute_difference_in_changes_between_members_as_percent_of_their_mean_size": 1.2}}}, {"quantity": "the gap, in eV", "methods_and_checks": ["Plane-wave PAW DFT in VASP, for free-standing layers with static nuclei, each in its method's own structure. Any values in HSE06 or the RPA are instead single points on the r²SCAN+rVV10 structures. Each layer's type of structure is assumed, and it may never have been made in that form. The cell is hexagonal, with 5 atoms. In the polar form the planes are stacked as AbBcA from the bottom, so that the lower metal is fourfold and the upper one sixfold, and reversal swaps those. The polar shift is the middle anion's height over the metals' mean. A metal counts as sixfold if its second distance to that anion is under 1.38 times its first, unless both metals' are over 1.3 times and they have slid over 0.3 of the lattice constant from the stacking AbCaB. The barrier is the top of the path over the polar form, with that form's lattice held. Polarisations, energies and gaps weren't checked against measurements. r²SCAN+rVV10's polar displacements are 21% off those measured in bulk crystals."], "members": [{"member": "In₂O₃", "note": "In r²SCAN+rVV10 it's unstable, and is left out. In r²SCAN+rVV10, r²SCAN, PBEsol and LDA another form lies lower. In r²SCAN, PBEsol and LDA its path has a deeper well, and so a climb that is greater than the barrier. In r²SCAN+rVV10, r²SCAN, PBEsol and LDA its energies are single points with 24×24 k-points, which is finer than in most cases.", "r²SCAN": 0.648, "PBEsol": 0.361, "PBEsol with spin–orbit coupling": 0.356, "LDA": 0.328}, {"member": "In₂Se₃", "note": "In r²SCAN+rVV10, PBEsol and LDA another form lies lower. In LDA its path has a deeper well, and so a climb that is greater than the barrier. In PBEsol and LDA its energies are single points with 18×18 k-points, which is finer than in most cases.", "r²SCAN+rVV10": 1.203, "r²SCAN": 1.196, "PBEsol": 0.796, "PBEsol with spin–orbit coupling": 0.768, "LDA": 0.752, "HSE06": 1.56}, {"member": "In₂S₃", "note": "In r²SCAN+rVV10, r²SCAN, PBEsol and LDA another form lies lower. In r²SCAN+rVV10, PBEsol and LDA its path has a deeper well, and so a climb that is greater than the barrier.", "r²SCAN+rVV10": 1.622, "r²SCAN": 1.616, "PBEsol": 1.179, "PBEsol with spin–orbit coupling": 1.177, "LDA": 1.138, "HSE06": 2.081}, {"member": "In₂Te₃", "note": "In LDA another form lies lower. HSE06's barrier is on r²SCAN's path and lattice, with both metals fourfold, since it's lower there. In PBEsol and LDA its energies are single points with 18×18 k-points, which is finer than in most cases. Its own record lists a doubt.", "r²SCAN+rVV10": 1.011, "r²SCAN": 1.003, "PBEsol": 0.678, "PBEsol with spin–orbit coupling": 0.589, "LDA": 0.658, "HSE06": 1.291}], "agreement": {"margin": 0.02, "all methods": {"on_each_member's_sign": {"agree": 4, "disagree": 0}, "on_each_pair's_order": {"agree": 6, "disagree": 0}}, "PBEsol against r²SCAN": {"on_each_member's_sign": {"agree": 4, "disagree": 0}, "on_each_pair's_order": {"agree": 6, "disagree": 0}, "mean_difference": -0.362, "mean_absolute_difference_as_percent_of_the_mean_size": 32.5, "mean_absolute_difference_in_changes_between_members_as_percent_of_their_mean_size": 17.0}, "PBEsol with spin–orbit coupling against r²SCAN": {"on_each_member's_sign": {"agree": 4, "disagree": 0}, "on_each_pair's_order": {"agree": 6, "disagree": 0}, "mean_difference": -0.393, "mean_absolute_difference_as_percent_of_the_mean_size": 35.2, "mean_absolute_difference_in_changes_between_members_as_percent_of_their_mean_size": 14.7}, "LDA against r²SCAN": {"on_each_member's_sign": {"agree": 4, "disagree": 0}, "on_each_pair's_order": {"agree": 6, "disagree": 0}, "mean_difference": -0.397, "mean_absolute_difference_as_percent_of_the_mean_size": 35.6, "mean_absolute_difference_in_changes_between_members_as_percent_of_their_mean_size": 18.5}, "r²SCAN+rVV10 against r²SCAN": {"on_each_member's_sign": {"agree": 3, "disagree": 0}, "on_each_pair's_order": {"agree": 3, "disagree": 0}, "mean_difference": 0.007, "mean_absolute_difference_as_percent_of_the_mean_size": 0.6, "mean_absolute_difference_in_changes_between_members_as_percent_of_their_mean_size": 0.3}, "HSE06 against r²SCAN": {"on_each_member's_sign": {"agree": 3, "disagree": 0}, "on_each_pair's_order": {"agree": 3, "disagree": 0}, "mean_difference": 0.372, "mean_absolute_difference_as_percent_of_the_mean_size": 29.3, "mean_absolute_difference_in_changes_between_members_as_percent_of_their_mean_size": 28.9}}}]}